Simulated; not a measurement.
{"formula": "NiWO4", "space_group": "P2/c", "property": "the band gap in LAK, TASK, mTASK or HLE17, semilocal stand-ins for a hybrid", "method": {"name": "a meta-GGA made for gaps, starting from the crystal as relaxed in r²SCAN+U (U = 2.4 eV on Ni and 3 eV on W)", "program": "VASP 6.6.1", "settings": {"functional": "HLE17"}, "run_in": "HLE17", "in_general": "Each meta-GGA is self-consistent on the ground state's structure and magnetic order, without spin–orbit coupling. In our tests against measured gaps, mean errors for s–p semiconductors and wide-gap insulators were: TASK +0.1 and −0.5 eV, mTASK +0.4 and +0.5, LAK −0.2 and −2.4, HLE17 −0.3 and −1.7, and r²SCAN −0.6 and −2.5. All were low for oxides with empty d shells, and TASK averaged −0.7 in oxides and fluorides. VASP gives the levels, and our own scripts find the band edges. Any check in GPAW calls Libxc through a wrapper of our own for LAK and HLE17, and makes some of its PAW files afresh.", "caveats": ["HLE17's authors scaled its exchange and correlation empirically, partly to match semiconductors' measured band gaps, and this crystal may have been among those used."]}, "structure": {"cell": {"a": 4.611, "b": 5.674, "c": 4.918, "beta": 89.97}, "sites": [["Ni", "2e", 0, 0.1581, 0.25], ["W", "2f", 0.5, 0.6799, 0.25], ["O", "4g", 0.2421, 0.1227, 0.5967], ["O", "4g", 0.2809, 0.392, 0.068]], "relaxed_in": "r²SCAN+U (U = 2.4 eV on Ni and 3 eV on W)", "starting_structure": "a measured one from the Crystallography Open Database"}, "values": {"band_gap_in_HLE17_in_eV": 2.11, "excess_of_the_least_direct_gap_over_the_band_gap_in_HLE17_in_eV": 0.12}, "notes_on_the_results": {"notes": ["Band gap in HLE17, by VASP, on the structure and in the magnetic order that r²SCAN+U gave: 2.11 eV, indirect. The least direct gap is 2.23 eV. That is in the zone of the magnetic cell, which is twice as large as the crystal's primitive cell and folds its bands.", "Band gap in r²SCAN+U itself, by our DFT code in the ground state: 3.14 eV, indirect.", "Moments within atomic spheres in HLE17: Ni 1.65 μB (r²SCAN+U has 1.70)."]}, "run_times": {"this_calculation": ["VASP, HLE17 ground state and band-edge search, including its r²SCAN start (24 atoms, 36 k-points, spin-polarised): 83 min on 16 vCPUs (AMD EPYC)."]}}